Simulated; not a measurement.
{"formula": "Ge3As2P", "space_group": "C2/m", "property": "electronic permittivity and Born charges", "method": {"name": "HSE06 perturbation theory, with the ions held, on the structure from r²SCAN+rVV10", "program": "dft", "known_error": "In our tests of HSE06 on 19 crystals without moments, the electronic permittivity was typically 2% from the measured one, and at worst 35% too low."}, "notes": ["Those differ slightly, which adds to the error of any difference between the runs, and can by itself fail a check.", "The indices and the reflectance, at normal incidence, hold well below the gap and above the vibrations, and the polarisability is by Clausius and Mossotti's relation. A single permittivity is a mean over directions, and the single index and the reflectance follow from the mean electronic permittivity. The principal indices are listed lowest first, and the birefringence is their spread.", "Tensors have x along a and y in the plane of a and b, and a Born tensor is that of the atom at its site's listed position, with a row for each direction of the field. An element's sites are numbered in the structure's order.", "The structure's stability wasn't tested in HSE06."], "caution": "Some of these results are doubtful; see the notes after them.", "values": {"electronic_permittivity": 11.6, "refractive_index": 3.4, "principal_refractive_indices": [3.235, 3.458, 3.506], "birefringence": 0.271, "reflectance_below_the_gap": 0.298, "electronic_polarisability_Å3_per_formula_unit": 25.5, "electronic_permittivity_tensor": [[10.9, 0, 0.7], [0, 12.3, 0], [0.7, 0, 11.5]], "born_charges_e": [{"site": "Ge1", "mean": 1.06, "tensor": [[0.6, 0, 0.65], [0, 1.34, 0], [0.78, 0, 1.24]]}, {"site": "Ge2", "mean": 1.22, "tensor": [[0.88, 0, 0.62], [0, 1.78, 0], [0.43, 0, 1.01]]}, {"site": "Ge3", "mean": 1.08, "tensor": [[0.33, 0, 0.23], [0, 1.55, 0], [0.28, 0, 1.35]]}, {"site": "As1", "mean": -0.99, "tensor": [[-0.35, 0, -0.33], [0, -1.53, 0], [-0.23, 0, -1.1]]}, {"site": "As2", "mean": -1.1, "tensor": [[-0.77, 0, -0.51], [0, -1.28, 0], [-0.67, 0, -1.24]]}, {"site": "P", "mean": -1.27, "tensor": [[-0.68, 0, -0.66], [0, -1.87, 0], [-0.58, 0, -1.26]]}]}, "structure": {"cell": {"a": 15.843, "b": 3.729, "c": 9.525, "beta": 103.19}, "sites": [["Ge", "4i", 0.0681, 0, 0.0917], ["Ge", "4i", 0.2554, 0, 0.709], ["Ge", "4i", 0.3701, 0, 0.5745], ["As", "4i", 0.0331, 0, 0.3331], ["As", "4i", 0.3419, 0, 0.9566], ["P", "4i", 0.339, 0, 0.3226]], "relaxed_in": "r²SCAN+rVV10", "starting_structure": "a calculated one, made by putting other elements into a structure from the Materials Project or the Crystallography Open Database and relaxing it with the learned potential PET-OMat"}, "ground_state": {"method": "r²SCAN+rVV10", "program": "dft", "energy_above_hull_meV_per_atom": 1, "magnetic_order": "none"}, "notes_on_the_results": {"notes": ["The field's first k-mesh was too coarse, so HSE06's response is from a finer one.", "Light that passes straight through the layers has indices of 3.458 and 3.506, which differ by 0.048.", "Where the gap without exact exchange is narrow or closed, as it is here, HSE06's electronic permittivity can be far off.", "The remaining notes are on the crystal's structure and ground state.", "At its size, the gap in r²SCAN+rVV10 is typically 20 to 40% too narrow, by our tests, and can be under half the real one."]}, "run_times": {"this_property": ["HSE06 single point (12 atoms, 36 k-points): 16 s on 16 vCPUs (AMD EPYC).", "HSE06 DFPT permittivity and Born charges with their ground state (12 atoms, 36 k-points): 16 min on 32 vCPUs (Intel Xeon).", "r²SCAN DFPT permittivity and Born charges with their ground state (12 atoms, 36 k-points): 75 s on 16 vCPUs (AMD EPYC).", "r²SCAN DFPT permittivity and Born charges with their ground state (12 atoms, 144 k-points, further k-points of its own for the field's response): 1.8 min on 16 vCPUs (AMD EPYC).", "HSE06 DFPT permittivity and Born charges with their ground state (12 atoms, 144 k-points, further k-points of its own for the field's response): 27 min on 32 vCPUs (Intel Xeon).", "Together these used 24 vCPU-hours."]}}